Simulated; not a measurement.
{"formula": "YMg3Rh", "space_group": "P2_1/m", "property": "electric field gradients and quadrupole couplings", "method": {"name": "r²SCAN", "program": "dft", "known_error": "In our tests on 74 crystals, 83 quadrupole couplings of various elements lay typically 10% from the measured ones, and within 25% four times in five, though small ones can be far off."}, "notes": ["The gradients are for atoms at rest. Vzz is the tensor's principal value of largest size. A coupling is the size of eQVzz/h, for the isotope's tabulated quadrupole moment Q (Stone, IAEA, INDC(NDS)-0833, 2021). A site's number counts its element's sites in the structure's order."], "caution": "Some of these results are doubtful; see the notes after them.", "values": {"sites": {"Y": {"Vzz_1e21_V_per_m2": 8.15, "asymmetry": 0.11}, "Mg1": {"Vzz_1e21_V_per_m2": -1.07, "asymmetry": 0.07, "Vzz_axis": "towards a neighbouring Rh", "isotope": "25Mg", "quadrupole_coupling_size_MHz": 5.16, "highest_NQR_line_MHz": 1.55}, "Mg2": {"Vzz_1e21_V_per_m2": 1.31, "asymmetry": 0.21, "Vzz_axis": "at 87° to its shortest bond (to Rh)", "isotope": "25Mg", "quadrupole_coupling_size_MHz": 6.31, "highest_NQR_line_MHz": 1.88}, "Rh": {"Vzz_1e21_V_per_m2": 11.1, "asymmetry": 0.02}}}, "structure": {"cell": {"a": 5.331, "b": 5.862, "c": 7.014, "beta": 95.24}, "sites": [["Y", "2e", 0.1282, 0.25, 0.4023], ["Mg", "2e", -0.0781, 0.25, 0.8918], ["Mg", "4f", 0.4098, 0.5005, 0.7891], ["Rh", "2e", 0.6562, 0.25, 0.5344]], "relaxed_in": "r²SCAN", "starting_structure": "a calculated one from the Alexandria database"}, "ground_state": {"method": "r²SCAN", "program": "dft", "energy_above_hull_meV_per_atom": 20, "magnetic_order": "none"}, "notes_on_the_results": {"notes": ["At Y and Rh, a coarser mesh of k-points may change the gradient by up to a quarter, or by 0.04 × 10²¹ V/m² where it is small.", "The remaining notes are on the crystal's structure and ground state.", "The crystal's relaxation moved far from the starting structure."]}, "run_times": {"this_property": ["r²SCAN single point with electric field gradients, 2 runs (10 atoms): 17 s (882 k-points) and 25 s (1,820 k-points) on 16 vCPUs (AMD EPYC)."]}}